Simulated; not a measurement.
{"formula": "Ba4Pt2Ag5", "space_group": "P2/m", "property": "electric field gradients and quadrupole couplings", "method": {"name": "r²SCAN", "program": "dft", "known_error": "These runs use's own PAW data, which differ from the ground state's."}, "notes": ["The gradients are for atoms at rest. Vzz is the tensor's principal value of largest size. A coupling is the size of eQVzz/h, for the isotope's tabulated quadrupole moment Q (Stone, IAEA, INDC(NDS)-0833, 2021). A site's number counts its element's sites in the structure's order.", "Spin–orbit coupling is left out, which can move the gradients at and beside Pt. In our tests it moved some heavy elements' by next to nothing, and Bi's in Bi₂Se₃ by over half.", "We haven't compared a gradient at Pt with measurement, so the known error doesn't cover it."], "caution": "Some of these results are doubtful; see the notes after them.", "structure": {"cell": {"a": 7.74, "b": 4.493, "c": 9.314, "beta": 92.16}, "sites": [["Ba", "2m", 0.2615, 0, 0.3879], ["Ba", "2m", 0.2843, 0, 0.8489], ["Pt", "2n", 0.4378, 0.5, 0.6329], ["Ag", "1b", 0, 0.5, 0], ["Ag", "2n", 0.0786, 0.5, 0.6362], ["Ag", "2n", 0.3501, 0.5, 0.1202]], "relaxed_in": "r²SCAN", "starting_structure": "a calculated one from the Alexandria database"}, "values": {"sites": {"Ba1": {"Vzz_1e21_V_per_m2": -7.22, "asymmetry": 0.5, "isotope": "137Ba", "quadrupole_coupling_size_MHz": 41.2, "highest_NQR_line_MHz": 21.4}, "Ba2": {"Vzz_1e21_V_per_m2": -8.3, "asymmetry": 0.88, "isotope": "137Ba", "quadrupole_coupling_size_MHz": 47.4, "highest_NQR_line_MHz": 26.6}, "Pt": {"Vzz_1e21_V_per_m2": 26.7, "asymmetry": 0.31, "Vzz_axis": "along b"}, "Ag1": {"Vzz_1e21_V_per_m2": -14.3, "asymmetry": 0.45}, "Ag2": {"Vzz_1e21_V_per_m2": 11.0, "asymmetry": 0.49}, "Ag3": {"Vzz_1e21_V_per_m2": -13.0, "asymmetry": 0.82}}}, "ground_state": {"method": "r²SCAN", "program": "dft", "energy_above_hull_meV_per_atom": 84, "magnetic_order": "none"}, "notes_on_the_results": {"notes": ["By Löwdin's projections in the DFT code, Pt's d orbitals hold 9.21 electrons, and dxy + dx²−y² − (dxz + dyz)/2 − dz² is −0.03, with z along the axis of Vzz. These counts move charge from anions to cations, so they compare only between sites with like neighbours, and to about 0.03 electron. A positive imbalance makes Vzz more positive, but uneven p orbitals, which aren't counted, often outweigh it.", "The gradient at Pt is what is left of large parts that cancel.", "At Ba1, Ba2, Ag1, Ag2 and Ag3, a coarser mesh of k-points may change the gradient by up to a quarter, or by 0.04 × 10²¹ V/m² where it is small.", "Where the asymmetry is near 1, Vzz's sign and axis say little."]}, "run_times": {"this_property": ["r²SCAN single point with electric field gradients (11 atoms, 600 k-points): 30 s on 16 vCPUs (Intel Xeon).", "r²SCAN single point with electric field gradients on a coarser k-mesh as a check (11 atoms, 280 k-points): 54 s on 4 vCPUs (Intel Xeon).", "r²SCAN single point (11 atoms, 280 k-points): 15 s on 16 vCPUs (AMD EPYC).", "Together these used 16 vCPU-minutes."]}}